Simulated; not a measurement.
{"formula": "BaMnO3", "space_group": "P6_3cm", "property": "dielectric response", "method": {"name": "r²SCAN+U (U = 1.7 eV on Mn) finite displacements for the vibrations and the Born charges, by forces and Berry phases, and HSE06 perturbation theory for the electronic permittivity, at 0 K, in its magnetic order and averaged over that order's domains", "program": "dft", "known_error": "In our tests of this method on magnetic insulators in which HSE06 gave a value, most of them with a U, the electronic permittivity was typically 5% from the measured one (12 crystals, whose mean errors reached 10%), and the static one typically 7% (15, many measured at room temperature, whose mean errors reached 21%)."}, "notes": ["Perturbation theory here doesn't take r²SCAN with spin, so the electronic permittivity is HSE06's, on the same structure.", "The indices and the reflectance, at normal incidence, hold well below the gap and above the vibrations, and the polarisability is by Clausius and Mossotti's relation. A single permittivity is a mean over directions, and the single index and the reflectance follow from the mean electronic permittivity. The principal indices are listed lowest first, and the birefringence is their spread.", "Tensors have x along a and y in the plane of a and b, and a Born tensor is that of the atom at its site's listed position, with a row for each direction of the field. An element's sites are numbered in the structure's order.", "The listed frequencies are harmonic, at Γ and transverse, with each degenerate set given once. Stability away from Γ wasn't calculated.", "The static permittivity is for a cell that keeps its shape, so it leaves out any part from a piezoelectric strain.", "The remaining notes are on the crystal's structure and ground state.", "In our tests on oxides, the gap in r²SCAN with a U missed measured ones by 0.5 eV on average, and was about as often too wide as too narrow.", "r²SCAN+U can choose the wrong magnetic order, or give one to a crystal that really has none."], "caution": "Some of these results are doubtful; see the notes after them.", "values": {"static_permittivity": 23.3, "electronic_permittivity": 4.53, "ionic_permittivity": 18.8, "refractive_index": 2.13, "principal_refractive_indices": [1.95, 1.95, 2.444], "birefringence": 0.494, "reflectance_below_the_gap": 0.13, "electronic_polarisability_Å3_per_formula_unit": 8.89, "static_permittivity_tensor": [[12.3, 0, 0], [0, 12.3, 0], [0, 0, 45.4]], "electronic_permittivity_tensor": [[3.8, 0, 0], [0, 3.8, 0], [0, 0, 5.97]], "born_charges_e": [{"site": "Ba", "mean": 2.97, "tensor": [[3.16, 0, -0.18], [0, 3.16, 0], [-0.02, 0, 2.59]]}, {"site": "Mn1", "mean": 3.39, "tensor": [[1.95, 0, 0], [0, 1.95, 0], [0, 0, 6.27]]}, {"site": "Mn2", "mean": 3.38, "tensor": [[1.93, 0, 0], [0, 1.93, 0], [0, 0, 6.29]]}, {"site": "O1", "mean": -2.12, "tensor": [[-2.18, 0, 0.15], [0, -1.22, 0], [0.09, 0, -2.96]]}, {"site": "O2", "mean": -2.12, "tensor": [[-1.47, -0.4, 0.06], [-0.4, -1.92, 0.09], [0.04, 0.06, -2.96]]}], "infrared_active_frequencies_cm-1": [46, 55, 57, 97, 139, 151, 155, 260, 292, 361, 386, 391, 403, 407, 414, 422, 426, 545, 609, 656, 665, 669], "permittivity_that_each_adds": [1.87, 7.61, 0.13, 0.0, 4.81, 0.0, 0.01, 0.0, 0.0, 0.0, 2.85, 0.79, 0.07, 0.01, 0.0, 0.0, 0.0, 0.0, 0.64, 0.0, 0.0, 0.0], "other_optical_frequencies_cm-1": [23, 57, 72, 83, 88, 97, 115, 137, 152, 155, 172, 178, 259, 260, 265, 289, 340, 358, 384, 404, 410, 417, 422, 452, 453, 460, 538, 546, 556, 557, 559, 616, 618, 653, 656, 663], "highest_polar_longitudinal_frequency_cm-1": 689}, "structure": {"cell": {"a": 9.906, "c": 4.868}, "sites": [["Ba", "6c", 0.3338, 0, 0], ["Mn", "2a", 0, 0, 0.1899], ["Mn", "4b", "1/3", "2/3", 0.2934], ["O", "6c", 0.1477, 0, 0.4378], ["O", "12d", 0.1856, 0.5188, 0.545]], "relaxed_in": "r²SCAN+U (U = 1.7 eV on Mn)", "starting_structure": "a calculated one from the Alexandria database"}, "measured": ["The measured highest Raman-active phonon that isn't an LO mode is 661 cm⁻¹, at 10 K, by Raman scattering, on a polycrystal (Kamba et al., arXiv:1705.02143, 2017).", "A measured frequency includes anharmonicity, which a harmonic one leaves out, and a mode that the measurement doesn't see can lie higher."], "ground_state": {"method": "r²SCAN+U", "program": "dft", "energy_above_hull_meV_per_atom": 0, "magnetic_order": "antiferromagnetic"}, "notes_on_the_results": {"notes": ["Of the 18.8 that the ions add to the mean permittivity, 7.61 comes from the vibration at 55 cm⁻¹ (kinetic energy 39% Ba, 33% Mn and 28% O), 4.81 from that at 139 cm⁻¹ (43% Ba, 30% O and 27% Mn) and 2.85 from that at 386 cm⁻¹ (53% O and 47% Mn). The lowest vibration that adds 0.1 or more is at 46 cm⁻¹ (51% Mn and 44% O), and adds 1.87. The polar vibrations' mean frequency, weighted by what each adds and taken over inverse squares, is 71 cm⁻¹.", "The lowest optical vibration's kinetic energy is 52% Mn and 47% O, and the highest one's 100% O.", "The lowest vibration at Γ, at 23 cm⁻¹, is too near zero to tell whether the crystal would distort.", "For comparison, the crystal was relaxed again and calculated wholly in PBEsol, with a U of 3.9 eV on Mn. Its volume there is 1.3% smaller. Its gap on the k-mesh is then 2.45 eV. That gives a mean electronic permittivity of 5.18 and a static one of 19.9, with the lowest vibration at 39 cm⁻¹. That relaxation, and any run in PBEsol with phonons or Berry phases, count in this record's times, but not in its values."]}, "run_times": {"this_property": ["r²SCAN+U finite-difference Γ-point phonons with their ground state (30 atoms, 54 k-points, spin-polarised): 94 min on 16 vCPUs (Intel Xeon).", "r²SCAN+U single point with Berry-phase polarisation, 31 runs (30 atoms, 54 k-points, spin-polarised): 14 to 82 s each on 16 vCPUs, summing to 16 min.", "HSE06 single point (30 atoms, 16 k-points, spin-polarised): 95 s on 16 vCPUs (Intel Xeon).", "HSE06 DFPT permittivity and Born charges with their ground state (30 atoms, 16 k-points, further k-points of its own for the field's response, spin-polarised): 9.0 min on 32 vCPUs (AMD EPYC).", "PBEsol+U single point (30 atoms, 45 k-points, spin-polarised): 41 s on 4 vCPUs (AMD EPYC).", "PBEsol+U single point (30 atoms, 128 k-points, spin-polarised): 46 s on 16 vCPUs (Intel Xeon).", "PBEsol+U relaxation (30 atoms, 45 k-points, spin-polarised, 6 steps): 68 s on 16 vCPUs (Intel Xeon).", "PBEsol+U single point with band energies, 2 runs (30 atoms, 128 k-points, spin-polarised): 36 s (bands at 4 k-points) and 86 s (bands at 68 k-points) on 16 vCPUs (Intel Xeon).", "PBEsol+U DFPT Γ-point phonons, permittivity and Born charges with their ground state (30 atoms, 54 k-points, further k-points of its own for the field's response, spin-polarised): 8.0 min on 16 vCPUs (Intel Xeon).", "Together these used 38 vCPU-hours."]}}